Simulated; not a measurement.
{"formula": "ZnGeF6", "space_group": "R-3", "property": "band gap under pressure", "method": {"name": "r²SCAN, from cells of slightly less and more volume with the shape and atoms relaxed, at 0 K", "program": "dft", "known_error": "In our tests of r²SCAN on nine mostly stiff crystals without moments, the gap's dE/d ln V was on average 1.0 eV from the measured one and its dE/dP 7 meV per GPa, though a soft crystal's error per GPa can be many times that."}, "notes": ["The remaining notes are on the crystal's structure and ground state.", "The gap of a halide in r²SCAN is typically 25 to 35% too narrow, by our tests."], "values": {"gap_slope_with_pressure_meV_per_GPa": 46.3, "gap_slope_with_log_volume_eV": -1.46, "least_direct_gap_slope_with_log_volume_eV": -1.53, "hydrostatic_bulk_modulus_GPa": 31.5}, "structure": {"cell": {"a": 4.96, "c": 13.279}, "sites": [["Zn", "3a", 0, 0, 0], ["Ge", "3b", 0, 0, 0.5], ["F", "18f", 0.0226, 0.3869, 0.2451]], "relaxed_in": "r²SCAN", "starting_structure": "a calculated one, made by putting other elements into a structure from the Materials Project or the Crystallography Open Database and relaxing it with the learned potential PET-OMat"}, "ground_state": {"method": "r²SCAN", "program": "dft", "energy_above_hull_meV_per_atom": 0, "band_gap_eV": 5.52, "magnetic_order": "none"}, "notes_on_the_results": {"notes": ["With 2% less and more volume (steps of 0.02 in ln V), and the shape and atoms relaxed, the pressure changes by +0.68 and −0.58 GPa, which is a bulk modulus of 31.5 GPa. Each 1% of volume changes a by 0.51% and c by −0.03%.", "The r²SCAN gap changes by +28 meV when squeezed and by −30 meV when stretched, so dE/d ln V is −1.46 eV and dE/dP is 46.3 meV per GPa.", "The least direct gap changes by +29 meV when squeezed and by −32 meV when stretched, so its dE/d ln V is −1.53 eV and its dE/dP is 48.5 meV per GPa."]}, "run_times": {"this_property": ["r²SCAN relaxation in a fixed cell, 5 runs (8 atoms, 432 k-points): from 5 s (1 step) to 10 s (5 steps) on 16 vCPUs (AMD EPYC), summing to 39 s.", "r²SCAN single point with band energies, 3 runs (8 atoms, bands at 40 k-points): from 11 s (100 k-points) to 11 s (98 k-points) on 4 vCPUs (AMD EPYC), summing to 33 s.", "Together these used 13 vCPU-minutes."]}}